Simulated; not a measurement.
{"formula": "CaMgSi", "space_group": "Pnma", "property": "sound speeds, the Debye temperature, and rough estimates of the thermal conductivity", "method": {"name": "Christoffel's equation for sound, starting from the crystal as relaxed in RPBE", "program": "dft", "run_in": "RPBE", "by_quantity": ["Debye temperature, longitudinal speed of sound, transverse speed of sound: RPBE, from the elastic constants"], "in_general": "The elastic constants, from strained cells in the ground state's own method, give the speeds and the Debye temperature. Cahill's model gives the conductivity of a glass, and Slack's formula a rough one for the crystal, with no scattering calculated and the anharmonicity guessed from Poisson's ratio. In our test on 51 measured crystals, with r²SCAN's elastic constants, Slack's was typically off by a factor of 2.6, either way. The ground state's own program gives the stresses. Our own scripts fit the elastic constants to them, and apply the published formulas."}, "structure": {"cell": {"a": 7.555, "b": 4.471, "c": 8.412}, "sites": [["Ca", "4c", 0.02, 0.25, 0.1798], ["Mg", "4c", 0.1432, 0.25, 0.5629], ["Si", "4c", 0.2702, 0.25, 0.8843]], "relaxed_in": "RPBE", "starting_structure": "a measured one from the Crystallography Open Database"}, "values": {"longitudinal_sound_speed_of_a_polycrystal_in_km/s": 6.74, "shear_sound_speed_of_a_polycrystal_in_km/s": 4.2, "Debye_mean_of_the_sound_speeds_in_km/s": 4.62, "highest_sound_speed_in_any_direction_in_km/s": 7.12, "lowest_sound_speed_in_any_direction_in_km/s": 3.76, "acoustic_impedance_of_a_polycrystal_in_MRayl": 14.6, "Debye_temperature_from_the_elastic_constants_in_K": 479, "least_lattice_thermal_conductivity_at_300_K_by_Cahill's_model_in_W/(m_K)": 0.89, "lattice_thermal_conductivity_at_300_K_by_Slack's_formula_in_W/(m_K)": null}, "notes_on_the_results": {"notes": ["Sound, from the elastic constants by the DFT code's RPBE: in a polycrystal 6.74 km/s lengthwise and 4.20 in shear, from a bulk modulus of 47.2 GPa, a shear modulus of 38.2 GPa and a density of 2.16 g/cm³. Its acoustic impedance is 14.6 MRayl.", "The three waves' speeds in km/s are 6.81, 4.23 and 4.13 along a; 6.94, 4.56 and 4.23 along b; 6.20, 4.56 and 4.13 along c. Over all directions they range from 3.76 to 7.12.", "Debye temperature: 479 K, from a mean speed of 4.62 km/s, which is over the single crystal's directions and weights the slowest waves most.", "Cahill's model gives 0.89 W/(m K) at 300 K for the conductivity that its lattice would have as a glass, which is roughly the least that it could have.", "In RPBE it is a metal, whose electrons carry and scatter heat, so Slack's estimate is left out."]}, "run_times": {"this_calculation": ["RPBE relaxation in a fixed cell for the elastic constants, 6 runs (12 atoms, 1,080 k-points, 4 steps): 31 s to 1.9 min each on 16 vCPUs, summing to 5.3 min."]}}